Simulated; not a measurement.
{"reaction": "SiH(NMe2)3 + NH3 → SiH(NH2)(NMe2)2 + HNMe2", "what": "Exchange of NMe2 in tris(dimethylamino)silane (3DMAS) with NH3, in the gas", "ligands": {"NMe2": "dimethylamido", "NH2": "amido"}, "about": "Each species is calculated as one uncharged molecule in vacuum, in its lowest form found, whatever its form in a real solid, liquid or vapour. Molecules are chosen to fill series, and some have never been made.", "series": ["Exchange of X in SiHX3 with NH3, in the gas", "Exchange of NMe2 in Si(NMe2)3Z with NH3, in the gas", "Exchange of NMe2 in SiH(NMe2)3 with a co-reactant, in the gas"], "method": {"program": "The DFT code, in Gaussian basis sets, with all electrons and scalar relativity (X2C).", "structures": "Shapes, conformers and spins were searched with the learned potential OrbMol-v2. The lowest few of each spin were then relaxed in PBE0-D3(BJ), which also gave the harmonic vibrations. That used x2c-TZVPPall on C and H, and the energies' basis on other atoms.", "energies": "Single points on those structures, each with a search for lower electronic states, in x2c-TZVPPall (quadruple zeta from K on) with added diffuse functions, and with no counterpoise correction. Open shells are unrestricted, and so is a singlet where that lowers it. Each species has the spin that is lowest in ωB97M-V, which is the main method. ωB97M(2) is a double hybrid.", "CCSD(T)": "On restricted Hartree–Fock orbitals, in x2c-TZVPPall, plus MP2's change on going to x2c-QZVPPall with added diffuse functions. Hf to Hg instead have cc-pwCVTZ-PP and cc-pwCVQZ-PP, with core potentials. The valence is correlated, with any shells just under it, and the rest is frozen. It isn't extrapolated to a complete basis.", "thermal_terms": "An ideal gas at 1 bar, of rigid rotors with PBE0-D3(BJ)'s unscaled harmonic vibrations. The entropy of modes under about 100 cm⁻¹ is damped by Grimme's formula. Only one conformer counts, so entropies and free energies of floppy molecules are rough. All the methods share these terms, and the spin–orbit shift.", "charges_and_bond_orders": "Intrinsic charges and spin populations come from the DFT code's own form of intrinsic atomic orbitals, and bond orders are Wiberg–Mayer indices in similar orbitals.", "spin_orbit_coupling": "Only degenerate radicals' first-order lowering is counted, from their PBE0 orbitals, or for a free atom from the DFT code's built-in PBE atom."}, "check_against_measurements": "This reaction counts as unchecked, as the check had too few cases like it. On 30 measured exchange enthalpies (nearly all the mean, per ligand, of replacing all of a centre's halides, methyls or hydrides with HF or water), ωB97M-V is off by a mean of 5 kJ/mol (11%), and passes the marks that were set beforehand.", "check_of_the_search": "Of 139 random reactions that were searched again, with 2.5 times the effort and other random starts, 0 of 263 species and 2 of 32 saddles came out over 4 kJ/mol lower. The largest fall in a barrier was 41 kJ/mol (13%). The reaction enthalpies moved by a mean of 0.1 kJ/mol (0.04%). That leaves out 1 whose repeat hadn't ended.", "products_less_reactants": {"enthalpy_at_298_K_kJ_per_mol": {"ωB97M-V": 5.6, "PBE0-D3(BJ)": 4.8, "r²SCAN-D4": 4.2, "ωB97M(2)": 5.4, "CCSD(T)": 5.8}, "agreement": "The 5 values agree on its sign. They span 2 kJ/mol, or 30% of ωB97M-V's.", "its_parts_kJ_per_mol": {"ωB97M-V electronic energy": 4.5, "spin–orbit shift": 0.0, "PBE0-D3(BJ) zero-point energy": 4.4, "heating to 298 K": -3.3}, "PBE0-D3(BJ)_entropy_at_298_K_J_per_mol_K": 24, "ωB97M-V_Gibbs_energy_at_1_bar_kJ_per_mol": {"298 K": -2, "500 K": -7, "700 K": -13}, "D3(BJ)_dispersion's_part_of_PBE0's_value_kJ_per_mol": 10.5}, "barrier": {"path": "One step, in the reactant's spin, in which one molecule of the co-reactant binds to the centre, and passes a hydrogen to the leaving ligand's donor atom. No other mechanism was searched, and one may be faster. Any complex of the two reactants isn't calculated here. Where a Lewis acid meets a base such as NH3 or H2O, the barrier from their complex can be higher by 100 kJ/mol or more.", "search": "It's the lowest found in 32 tries with the learned potential OrbMol-v2, refined in PBE0-D3(BJ). Only the potential's own saddle, which lies close by, was followed downhill to both sides.", "check_against_measurements": "This kind of step is unchecked, as the check had no such case. A check on 9 measured activation energies (of β-hydride elimination from alkyls of B, Al and Ga, and of the decay of SiH4, Si2H6 and GeH4) missed its marks, as only 5 gave a saddle in PBE0. With ωB97M-V added for such saddles, 9 of the same cases give one, and ωB97M-V is off by a mean of 10 kJ/mol (6.3%), and most on Si2H6, whose saddle lies under its products. Its changes between like molecules are 83% off, and too few are clear for a verdict.", "from_the_separate_reactants_to_the_saddle_without_tunnelling": {"enthalpy_at_298_K_kJ_per_mol": {"ωB97M-V": 109.5, "PBE0-D3(BJ)": 95.5, "r²SCAN-D4": 94.4, "ωB97M(2)": 110.4, "CCSD(T)": 109.7}, "agreement": "The 5 values agree on its sign. They span 16 kJ/mol, or 15% of ωB97M-V's.", "its_parts_kJ_per_mol": {"ωB97M-V electronic energy": 114.6, "spin–orbit shift": 0.0, "PBE0-D3(BJ) zero-point energy": 1.0, "heating to 298 K": -6.1}, "PBE0-D3(BJ)_entropy_at_298_K_J_per_mol_K": -170, "ωB97M-V_Gibbs_energy_at_1_bar_kJ_per_mol": {"298 K": 160, "500 K": 195, "700 K": 229}, "D3(BJ)_dispersion's_part_of_PBE0's_value_kJ_per_mol": -14.0}, "saddle_in_PBE0-D3(BJ)": {"imaginary_wavenumber_cm⁻¹": 1249, "breaking": [{"bond": "N–H", "length_Å": 1.284, "order": 0.44}, {"bond": "Si–N", "length_Å": 1.928, "order": 0.51}], "forming": [{"bond": "N–H", "length_Å": 1.28, "order": 0.42}, {"bond": "Si–N", "length_Å": 2.0, "order": 0.46}], "moving_hydrogen's_intrinsic_charge_e": 0.31, "centre's_intrinsic_charge_e": 1.24, "atoms_Å": "Si 0.000 0.000 0.000; H 0.257 1.384 -0.575; C 0.065 1.616 2.318; N -0.847 0.814 1.529; C -2.053 1.537 1.186; H 0.923 1.015 2.623; H -0.432 1.999 3.215; H 0.439 2.472 1.742; H -1.832 2.387 0.528; H -2.747 0.877 0.662; H -2.546 1.919 2.085; C -1.404 -1.854 -1.645; N -1.058 -0.504 -1.285; C -1.571 0.438 -2.248; H -1.162 -2.045 -2.699; H -2.478 -2.063 -1.524; H -0.846 -2.581 -1.057; H -1.252 1.449 -1.999; H -1.216 0.212 -3.264; H -2.670 0.423 -2.279; C 2.249 -1.723 0.292; N 1.683 -0.405 0.178; C 2.713 0.593 0.032; H 2.989 -1.894 -0.500; H 2.769 -1.878 1.250; H 1.489 -2.496 0.188; H 2.272 1.577 -0.114; H 3.358 0.635 0.922; H 3.363 0.382 -0.829; N -0.571 -1.514 1.175; H -0.932 -0.439 1.776; H -1.326 -2.121 0.890; H 0.121 -2.064 1.662"}}, "rates": {"method": "Transition-state theory for this one path, with no tunnelling or recrossing, for a free precursor molecule in 100 Pa of the co-reactant. It's capped where the step or its reverse would outrun the collisions of hard spheres 5 Å across. Where the two bind by over about 90 kJ/mol, most of the precursor can be held as their complex, and reacts more slowly than this. It's the forward rate alone, in the high-pressure limit, so a small molecule at a reactor's pressure can be far slower, and a surface far faster. The rates aren't checked against measurements, and an error of 10 kJ/mol changes one 8-fold at 300 °C. The methods share their entropies, whose error can be tenfold too, and isn't in the spread.", "200 °C": {"log10_of_the_rate_per_s": {"ωB97M-V": -11.0, "PBE0-D3(BJ)": -9.4, "r²SCAN-D4": -9.3, "ωB97M(2)": -11.1, "CCSD(T)": -11.0}, "spread_across_methods_in_powers_of_ten": 1.8, "in_ωB97M-V": {"set_by": "the saddle", "ΔH_kJ_per_mol": 109, "log10_of_the_prefactor_of_exp(−ΔH/RT)_per_s": 1.1}}, "300 °C": {"log10_of_the_rate_per_s": {"ωB97M-V": -8.8, "PBE0-D3(BJ)": -7.5, "r²SCAN-D4": -7.4, "ωB97M(2)": -8.9, "CCSD(T)": -8.8}, "spread_across_methods_in_powers_of_ten": 1.5, "in_ωB97M-V": {"set_by": "the saddle", "ΔH_kJ_per_mol": 110, "log10_of_the_prefactor_of_exp(−ΔH/RT)_per_s": 1.2}}, "400 °C": {"log10_of_the_rate_per_s": {"ωB97M-V": -7.3, "PBE0-D3(BJ)": -6.2, "r²SCAN-D4": -6.1, "ωB97M(2)": -7.3, "CCSD(T)": -7.3}, "spread_across_methods_in_powers_of_ten": 1.2, "in_ωB97M-V": {"set_by": "the saddle", "ΔH_kJ_per_mol": 111, "log10_of_the_prefactor_of_exp(−ΔH/RT)_per_s": 1.3}}}, "species": [{"species": "SiH(NMe2)3", "name": "tris(dimethylamino)silane (3DMAS)", "formula": "C6H19N3Si", "spin": "singlet", "starts_relaxed": {"by the learned potential": 32, "by DFT, until clearly higher": 3}, "in_PBE0-D3(BJ)": {"bonds_to_the_centre": [{"ligand": "H", "count": 1, "distances_Å": {"Si–H": 1.49}, "bond_order": 0.85, "relaxed_force_constant_N_per_m": 272, "ligand's_intrinsic_charge_e": -0.19}, {"ligand": "NMe2", "count": 3, "distances_Å": {"Si–N": 1.72}, "bond_order": 0.83, "relaxed_force_constant_N_per_m": 409, "ligand's_intrinsic_charge_e": -0.37}], "angles_degrees": {"H–Si–N": [104, 118], "N–Si–N": [106, 120]}, "centre's_charge_e": {"intrinsic": 1.27, "Bader": 3.05}, "dipole_moment_D": 0.65, "highest_filled_level_eV": -5.84, "orbital_gap_eV": 5.58, "zero_point_energy_kJ_per_mol": 676.4, "entropy_at_298_K_J_per_mol_K": 493, "strongest_harmonic_infrared_bands_[cm⁻¹,km/mol]": [[1024, 388], [1248, 169], [1331, 208], [2979, 543], [3016, 316]], "atoms_Å": "Si 0.000 0.000 0.000; H -1.024 0.821 -0.705; C -0.105 -2.627 0.868; N -0.744 -1.541 0.170; C -1.816 -1.969 -0.690; H -0.821 -3.164 1.503; H 0.692 -2.250 1.511; H 0.335 -3.361 0.178; H -1.476 -2.673 -1.464; H -2.604 -2.472 -0.115; H -2.267 -1.111 -1.192; C 1.424 1.523 1.830; N 0.462 0.478 1.583; C -0.320 0.158 2.751; H 0.942 2.440 2.196; H 2.155 1.215 2.589; H 1.965 1.768 0.916; H -1.063 -0.602 2.516; H -0.846 1.041 3.141; H 0.318 -0.223 3.560; C 1.340 0.556 -2.359; N 1.406 0.160 -0.977; C 2.662 -0.445 -0.613; H 2.116 1.296 -2.594; H 1.482 -0.294 -3.043; H 0.372 1.007 -2.580; H 2.868 -1.353 -1.198; H 3.498 0.248 -0.779; H 2.662 -0.717 0.443"}}, {"species": "NH3", "name": "ammonia", "formula": "H3N", "smiles": "N", "spin": "singlet"}, {"species": "SiH(NH2)(NMe2)2", "name": "aminobis(dimethylamino)silane", "formula": "C4H15N3Si", "spin": "singlet", "starts_relaxed": {"by the learned potential": 32, "by DFT, until clearly higher": 3}, "in_PBE0-D3(BJ)": {"bonds_to_the_centre": [{"ligand": "H", "count": 1, "distances_Å": {"Si–H": 1.487}, "bond_order": 0.86, "relaxed_force_constant_N_per_m": 275, "ligand's_intrinsic_charge_e": -0.19}, {"ligand": "NH2", "count": 1, "distances_Å": {"Si–N": 1.713}, "bond_order": 0.87, "relaxed_force_constant_N_per_m": 400, "ligand's_intrinsic_charge_e": -0.36}, {"ligand": "NMe2", "count": 2, "distances_Å": {"Si–N": 1.72}, "bond_order": 0.83, "relaxed_force_constant_N_per_m": 411, "ligand's_intrinsic_charge_e": -0.37}], "angles_degrees": {"H–Si–N": [104, 119], "N–Si–N": [105, 121]}, "centre's_charge_e": {"intrinsic": 1.3, "Bader": 3.06}, "dipole_moment_D": 0.52, "highest_filled_level_eV": -5.82, "orbital_gap_eV": 5.6, "zero_point_energy_kJ_per_mol": 528.4, "entropy_at_298_K_J_per_mol_K": 438, "strongest_harmonic_infrared_bands_[cm⁻¹,km/mol]": [[883, 167], [924, 238], [1027, 257], [2978, 366], [3018, 223]], "atoms_Å": "Si 0.000 0.000 0.000; H -1.017 -1.085 0.021; N 0.161 0.967 -1.405; H -0.536 1.658 -1.626; H 0.589 0.590 -2.233; C 1.584 -2.118 0.787; N 1.497 -0.836 0.136; C 2.770 -0.170 0.023; H 0.600 -2.585 0.844; H 2.245 -2.795 0.230; H 1.982 -2.040 1.809; H 3.475 -0.768 -0.569; H 2.652 0.796 -0.470; H 3.234 0.003 1.005; C -1.311 0.626 2.346; N -0.531 1.084 1.226; C 0.100 2.359 1.459; H -2.116 1.335 2.578; H -1.772 -0.338 2.121; H -0.707 0.508 3.257; H 0.683 2.660 0.588; H 0.773 2.335 2.328; H -0.650 3.138 1.649"}}, {"species": "HNMe2", "name": "dimethylamine", "formula": "C2H7N", "smiles": "CNC", "spin": "singlet"}], "run_times": ["search over shapes, conformers and spins, with the learned potential OrbMol-v2, 4 runs (4 to 29 atoms): 11 to 107 s each on 4 vCPUs (AMD EPYC, Intel Xeon).", "PBE0-D3(BJ) relaxations and vibrations, in the DFT code (29 atoms): 75 s on 16 vCPUs (AMD EPYC).", "single points in four functionals, with PBE0's charges and bond orders, in the DFT code, 2 runs (29 to 33 atoms): 69 to 105 s each on 16 vCPUs (AMD EPYC).", "PBE0-D3(BJ) relaxations and vibrations, in the DFT code, 2 runs (4 to 10 atoms): 7 to 17 s each on 4 vCPUs (AMD EPYC).", "single points in four functionals, with PBE0's charges and bond orders, in the DFT code, 2 runs (4 to 10 atoms): 15 to 28 s each on 4 vCPUs (AMD EPYC).", "PBE0-D3(BJ) relaxations and vibrations, in the DFT code (23 atoms): 99 s on 8 vCPUs (AMD EPYC).", "single points in four functionals, with PBE0's charges and bond orders, in the DFT code (23 atoms): 74 s on 8 vCPUs (AMD EPYC).", "CCSD(T) in a triple-zeta basis, and MP2 in a quadruple-zeta one, in the DFT code (29 atoms): 32 s on one H200.", "CCSD(T) in a triple-zeta basis, and MP2 in a quadruple-zeta one, in the DFT code (4 atoms): 3 s on 4 vCPUs (AMD EPYC).", "CCSD(T) in a triple-zeta basis, and MP2 in a quadruple-zeta one, in the DFT code (23 atoms): 165 s on 32 vCPUs (AMD EPYC).", "CCSD(T) in a triple-zeta basis, and MP2 in a quadruple-zeta one, in the DFT code (10 atoms): 11 s on 8 vCPUs (AMD EPYC).", "search for the saddle point, with the learned potential OrbMol-v2 (33 atoms): 1,131 s on 4 vCPUs (AMD EPYC).", "PBE0-D3(BJ) saddle search and vibrations, in the DFT code (33 atoms): 112 s on 16 vCPUs (AMD EPYC).", "CCSD(T) in a triple-zeta basis, and MP2 in a quadruple-zeta one, in the DFT code (33 atoms): 54 s on one H100."]}